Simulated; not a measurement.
{"formula": "K2TcI2Br4", "space_group": "C2/m", "property": "electric field gradients and quadrupole couplings", "method": {"name": "r²SCAN+rVV10", "program": "dft", "known_error": "In our tests on 74 crystals, none a known magnet or with a U, 83 quadrupole couplings lay typically 10% from the measured ones, but small ones can be far off, and in four salts with nearly degenerate d orbitals Fe's Mössbauer splittings were mostly 1.6 to 3 times too large."}, "notes": ["The gradients are for atoms at rest. Vzz is the tensor's principal value of largest size. A coupling is the size of eQVzz/h, for the isotope's tabulated quadrupole moment Q (Stone, IAEA, INDC(NDS)-0833, 2021).", "Spin–orbit coupling is left out, which can move the gradients at and beside I. In our tests it moved some heavy elements' by next to nothing, and Bi's in Bi₂Se₃ by over half.", "The gradients are those of the magnetic state, whose order, uneven filling of the orbitals or slight distortion can give a site a gradient or an asymmetry that the structure's symmetry forbids. Where it makes a site's atoms differ, the largest is given. An NQR line leaves out the hyperfine field of that order, which would split it.", "The remaining notes are on the crystal's structure and ground state.", "Without a U, the gap in r²SCAN+rVV10 of a compound with moments on an open d shell can be several times too narrow.", "With spin–orbit coupling a gap in r²SCAN+rVV10 is usually too narrow, so it needn't be nearer the real one than the gap without.", "r²SCAN+rVV10 can choose the wrong magnetic order, or give one to a crystal that really has none."], "values": {"sites": {"K": {"Vzz_1e21_V_per_m2": 0.21, "asymmetry": 0.2, "isotope": "39K", "quadrupole_coupling_size_MHz": 0.303, "highest_NQR_line_MHz": 0.152}, "Tc": {"Vzz_1e21_V_per_m2": 1.39, "asymmetry": 0.0, "isotope": "99Tc", "quadrupole_coupling_size_MHz": 4.33, "highest_NQR_line_MHz": 0.721}, "I": {"Vzz_1e21_V_per_m2": 47.3, "asymmetry": 0.01, "isotope": "127I", "quadrupole_coupling_size_MHz": 787, "highest_NQR_line_MHz": 236}, "Br": {"Vzz_1e21_V_per_m2": 31.0, "asymmetry": 0.02, "Vzz_axis": "towards a neighbouring Tc", "isotope": "79Br", "quadrupole_coupling_size_MHz": 231, "highest_NQR_line_MHz": 116}}}, "structure": {"cell": {"a": 13.023, "b": 7.387, "c": 7.544, "beta": 124.51}, "sites": [["K", "4i", 0.25, 0, 0.7836], ["Tc", "2a", 0, 0, 0], ["I", "4i", 0.2504, 0, 0.3169], ["Br", "8j", 0.0328, 0.2404, 0.7993]], "relaxed_in": "r²SCAN+rVV10", "starting_structure": "a calculated one from the Alexandria database"}, "ground_state": {"method": "r²SCAN+rVV10", "program": "dft", "energy_above_hull_meV_per_atom": 10, "magnetic_order": "antiferromagnetic"}, "notes_on_the_results": {"notes": ["Among the atoms of Br, Vzz lies along 2 different directions.", "By Löwdin's projections, Br's p orbital along the axis of Vzz holds 1.62 electrons, and the two across it 1.91 each on average. These counts move charge from anions to cations, so they compare only between sites with like neighbours, and to about 0.03 electron. In our tests such counts followed large changes of a gradient, but not always those of about 10%."]}, "run_times": {"this_property": ["r²SCAN+rVV10 single point with electric field gradients (18 atoms, 64 k-points, spin-polarised): 30 s on 16 vCPUs (Intel Xeon).", "r²SCAN+rVV10 single point (18 atoms, 64 k-points, spin-polarised): 44 s on 16 vCPUs (Intel Xeon).", "Together these used 20 vCPU-minutes."]}}